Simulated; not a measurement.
{"series": "Cd on Bi's site in different crystals", "what_changes": "the host, in order of its band gap", "about": "These values are gathered from the members' own records, and the series may have further members that aren't given here. A pair of members is compared in the methods that have both. The methods disagree on it if two put it in opposite orders, each by more than any stated margin, and it's otherwise too close to tell if one is within that margin. Signs are counted likewise. A percentage is null where the mean size is within the margin. Agreement between methods doesn't show that they're right.", "quantities": [{"quantity": "the acceptor level, at which it turns negative, in eV above the valence-band top", "methods_and_checks": ["Each member is one guest atom in a supercell at one k-point, corrected for the cell's size, and usually by a larger cell in r²SCAN, which in narrow gaps has four. With VASP its structures were searched for in PBEsol and relaxed in r²SCAN, with rVV10 where that is named. The hybrids HSE06 and DD-RSH-CAM, in our DFT code, start mainly from those and from each other's, and r²SCAN's levels are set against HSE06's band edges, so the three aren't independent. Spin–orbit coupling is left out. Where an element has several sites, members may be on different ones. A value that isn't settled is left out, and the members' own records have further doubts. On 104 measured levels r²SCAN was 14% of the gap off on average, which passed our mark. It missed on 3d metals on a site and in Ge. On 105 measured levels HSE06 was 13% of the gap off on average, which passed our mark. It missed on 3d metals on a site, on interstitials and in Ge. On 98 measured levels DD-RSH-CAM was 16% of the gap off on average, which passed our mark. It missed on 3d metals on a site, on interstitials, in Ge, on single acceptors, on interstitial hydrogen and on 3d metals. The tests of the method as it's run here weren't blind: the calculation, and our rules for which values count, were refined after results on those cases had been seen, though nothing was fitted to them. In earlier blind tests against measurement, all three passed our mark on hydrogen and missed it on single donors, and r²SCAN passed it on 3d metals and missed it on single acceptors. A level in the gap is never negative, so the tally of signs says nothing here."], "members": [{"member": "BiSbTe3 (P2/m)", "note": "A hydrogen-like model gives it in each method.", "r²SCAN+rVV10": 0.0, "HSE06": 0.0, "DD-RSH-CAM": 0.0}, {"member": "Bi2Te3 (R-3m)", "note": "A hydrogen-like model gives it in each method.", "r²SCAN+rVV10": 0.0, "HSE06": 0.0, "DD-RSH-CAM": 0.0}], "agreement": {"margin": 0.05, "all methods": {"on_each_member's_sign": {"agree": 0, "disagree": 0, "too_close_to_tell": 2}, "on_each_pair's_order": {"agree": 0, "disagree": 0, "too_close_to_tell": 1}}, "HSE06 against r²SCAN+rVV10": {"on_each_member's_sign": {"agree": 0, "disagree": 0, "too_close_to_tell": 2}, "on_each_pair's_order": {"agree": 0, "disagree": 0, "too_close_to_tell": 1}, "mean_difference": 0.0, "mean_absolute_difference_as_percent_of_the_mean_size": null, "mean_absolute_difference_in_changes_between_members_as_percent_of_their_mean_size": null}, "DD-RSH-CAM against r²SCAN+rVV10": {"on_each_member's_sign": {"agree": 0, "disagree": 0, "too_close_to_tell": 2}, "on_each_pair's_order": {"agree": 0, "disagree": 0, "too_close_to_tell": 1}, "mean_difference": 0.0, "mean_absolute_difference_as_percent_of_the_mean_size": null, "mean_absolute_difference_in_changes_between_members_as_percent_of_their_mean_size": null}}}, {"quantity": "formation energy from the elements at 0 K, with the Fermi level in mid-gap, in eV", "methods_and_checks": ["The guest comes from its element at 0 K, and any atom that it replaces returns to its own, so no compound limits their chemical potentials. The Fermi level is in the middle of HSE06's gap, and each method has its own lowest charge there. The elements have r²SCAN's structures and magnetic orders in each method, but for weak moments and moves worth under 0.05 eV, and any change that r²SCAN found in a larger supercell is added in each. Unless it's noted otherwise, the r²SCAN and rev-vdW-DF2 values are VASP's, shifted by our DFT code's difference from it on single points in r²SCAN. The HSE06 value comes from the same code and supercells as its levels, with no dispersion forces. The rev-vdW-DF2 value comes from single points in VASP on r²SCAN's structures and spins, at each charge within 0.5 eV of the lowest in r²SCAN. HSE06's and rev-vdW-DF2's formation energies haven't been checked against measurements."], "members": [{"member": "BiSbTe3 (P2/m)", "r²SCAN+rVV10": -0.29, "HSE06": -0.36, "rev-vdW-DF2": -0.11}, {"member": "Bi2Te3 (R-3m)", "r²SCAN+rVV10": -0.09, "HSE06": -0.16, "rev-vdW-DF2": 0.11}, {"member": "SrBi2Ta2O9 (Cmc2_1)", "r²SCAN": 1.08, "HSE06": 1.03, "rev-vdW-DF2": 1.37}], "agreement": {"margin": 0.1, "all methods": {"on_each_member's_sign": {"agree": 2, "disagree": 1}, "on_each_pair's_order": {"agree": 3, "disagree": 0}}, "rev-vdW-DF2 against HSE06": {"on_each_member's_sign": {"agree": 2, "disagree": 1}, "on_each_pair's_order": {"agree": 3, "disagree": 0}, "mean_difference": 0.287, "mean_absolute_difference_as_percent_of_the_mean_size": 55.5, "mean_absolute_difference_in_changes_between_members_as_percent_of_their_mean_size": 6.5}, "r²SCAN+rVV10 against HSE06": {"on_each_member's_sign": {"agree": 1, "disagree": 0, "too_close_to_tell": 1}, "on_each_pair's_order": {"agree": 1, "disagree": 0}, "mean_difference": 0.07, "mean_absolute_difference_as_percent_of_the_mean_size": 26.9, "mean_absolute_difference_in_changes_between_members_as_percent_of_their_mean_size": 0.0}}}]}